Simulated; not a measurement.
{"formula": "V2B3", "space_group": "Cmcm", "property": "vacancy", "of": {"defect": "V vacancy", "site": ["V", "4c", 0, 0.0706, 0.25], "charge": 0}, "method": {"name": "r²SCAN supercell, relaxed in a fixed cell", "program": "dft", "known_error": "In 25 pure metals the vacancy's energy was 0.3 eV from the measured one on average and up to 1.1 eV off; no alloy or metallic compound was checked, and of magnetic compounds only two oxides, whose O vacancies were 0.3 and 0.9 eV too high."}, "notes": ["It is in a supercell of 100 atoms that repeats every 9.4 Å.", "In the compound the chemical potential of V is at most its element's, and wherever it is lower, the vacancy costs less by as much.", "An element's sites are numbered in the order in which the structure lists them."], "values": {"formation_energy_with_its_atom_put_in_its_element_eV": 2.96, "the_same_with_no_atom_moved_eV": 3.07, "element_as": "bcc V (space group Im-3m)", "change_of_net_moment_muB": 0.0}, "structure": {"cell": {"a": 3.022, "b": 18.337, "c": 2.97}, "sites": [["V", "4c", 0, 0.0706, 0.25], ["V", "4c", 0, 0.7949, 0.25], ["B", "4c", 0, 0.3823, 0.25], ["B", "4c", 0, 0.4764, 0.25], ["B", "4c", 0, 0.669, 0.25]], "relaxed_in": "r²SCAN", "starting_structure": "a measured one from the Crystallography Open Database"}, "ground_state": {"method": "r²SCAN", "program": "dft", "energy_above_hull_meV_per_atom": 0, "magnetic_order": "none"}, "notes_on_the_results": {"notes": ["Of the sites that DFT relaxed, the cheapest is V1.", "Relaxing moves the nearest atoms: 12 B by 0.03 Å inwards on average.", "A learned potential (PET-OMat) gave DFT its first guesses, and found no other low minimum by pushing the atoms around this vacancy. Also relaxed: V2, 0.98 eV higher (its largest move is B's 0.08 Å)."]}, "run_times": {"this_property": ["The learned potential PET-OMat, relaxations of a supercell with a vacancy (99 atoms, 2 defect positions): 46 s on 16 vCPUs (AMD EPYC).", "r²SCAN relaxation in a fixed cell, 3 runs (18 k-points): from 3.5 min (99 atoms, 3 steps) to 5.1 min (99 atoms, 4 steps) on 16 vCPUs (AMD EPYC), summing to 13 min.", "r²SCAN single point, 8 runs: from 27 s (10 atoms, 1,800 k-points) to 15 min (99 atoms, 180 k-points) on 16 vCPUs, summing to 35 min.", "r²SCAN single point (10 atoms, 180 k-points): 7 s on 4 vCPUs (Intel Xeon).", "Together these used 13 vCPU-hours.", "Its runs, timed or not, include those on the perfect crystal, but not any shared ones behind its element's energy."]}}